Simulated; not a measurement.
{"series": "Crystals in P6/mmm with 2+3 Cu and 1 X in the primitive cell (further candidates)", "what_changes": "the element X, and at times its site or the structure's type", "about": "These values are gathered from the members' own records, and the series may have further members that aren't given here. A pair of members is compared in the methods that have both. The methods disagree on it if two put it in opposite orders, each by more than any stated margin, and it's otherwise too close to tell if one is within that margin. Signs are counted likewise. A percentage is null where the mean size is within the margin. Agreement between methods doesn't show that they're right.", "quantities": [{"quantity": "the mean ρλ at 295 K, in 1e-16 Ω m²", "methods_and_checks": ["Plane-wave PAW DFT, on perfect crystals, each at its functional's own 0 K lattice."], "members": [{"member": "CaCu5 (space group P6/mmm)", "r²SCAN": 9.67, "PBEsol": 9.31, "RPBE": 10.2, "r²SCAN with spin–orbit coupling": 9.7, "LAK": 9.58, "TASK": 9.94, "HSE06": 9.62}, {"member": "SrCu5 (space group P6/mmm)", "r²SCAN": 10.7, "PBEsol": 10.2, "RPBE": 11.4, "r²SCAN with spin–orbit coupling": 10.8, "LAK": 10.6, "TASK": 11.1, "HSE06": 10.8}, {"member": "YCu5 (space group P6/mmm)", "note": "In HSE06 the program warned of a possible lower state, with a gap or unpaired spins, though true metals can get that warning too. A search of the primitive cell found none.", "r²SCAN": 9.59, "PBEsol": 9.56, "RPBE": 10.0, "r²SCAN with spin–orbit coupling": 9.71, "LAK": 9.6, "TASK": 9.68, "HSE06": 9.7}, {"member": "LaCu5 (space group P6/mmm)", "note": "In r²SCAN, PBEsol and r²SCAN with spin–orbit coupling the program warned that its phonons hadn't converged with their meshes. In HSE06 the program warned of a possible lower state, with a gap or unpaired spins, though true metals can get that warning too. A search of the primitive cell found none.", "r²SCAN": 10.1, "PBEsol": 10.2, "RPBE": 10.5, "r²SCAN with spin–orbit coupling": 10.4, "LAK": 10.2, "TASK": 9.98, "HSE06": 10.1}], "agreement": {"margin": 0.05, "all methods": {"on_each_member's_sign": {"agree": 4, "disagree": 0}, "on_each_pair's_order": {"agree": 3, "disagree": 1, "too_close_to_tell": 2}}, "PBEsol against r²SCAN": {"on_each_member's_sign": {"agree": 4, "disagree": 0}, "on_each_pair's_order": {"agree": 4, "disagree": 1, "too_close_to_tell": 1}, "mean_difference": -0.197, "mean_absolute_difference_as_percent_of_the_mean_size": 2.5, "mean_absolute_difference_in_changes_between_members_as_percent_of_their_mean_size": 56.6}, "RPBE against r²SCAN": {"on_each_member's_sign": {"agree": 4, "disagree": 0}, "on_each_pair's_order": {"agree": 6, "disagree": 0}, "mean_difference": 0.51, "mean_absolute_difference_as_percent_of_the_mean_size": 5.1, "mean_absolute_difference_in_changes_between_members_as_percent_of_their_mean_size": 27.1}, "r²SCAN with spin–orbit coupling against r²SCAN": {"on_each_member's_sign": {"agree": 4, "disagree": 0}, "on_each_pair's_order": {"agree": 5, "disagree": 0, "too_close_to_tell": 1}, "mean_difference": 0.138, "mean_absolute_difference_as_percent_of_the_mean_size": 1.4, "mean_absolute_difference_in_changes_between_members_as_percent_of_their_mean_size": 22.1}, "LAK against r²SCAN": {"on_each_member's_sign": {"agree": 4, "disagree": 0}, "on_each_pair's_order": {"agree": 5, "disagree": 0, "too_close_to_tell": 1}, "mean_difference": -0.02, "mean_absolute_difference_as_percent_of_the_mean_size": 0.7, "mean_absolute_difference_in_changes_between_members_as_percent_of_their_mean_size": 18.6}, "TASK against r²SCAN": {"on_each_member's_sign": {"agree": 4, "disagree": 0}, "on_each_pair's_order": {"agree": 5, "disagree": 0, "too_close_to_tell": 1}, "mean_difference": 0.16, "mean_absolute_difference_as_percent_of_the_mean_size": 2.2, "mean_absolute_difference_in_changes_between_members_as_percent_of_their_mean_size": 46.3}, "HSE06 against r²SCAN": {"on_each_member's_sign": {"agree": 4, "disagree": 0}, "on_each_pair's_order": {"agree": 5, "disagree": 1}, "mean_difference": 0.04, "mean_absolute_difference_as_percent_of_the_mean_size": 0.6, "mean_absolute_difference_in_changes_between_members_as_percent_of_their_mean_size": 15.4}}}, {"quantity": "the bulk's mean phonon-limited resistivity at 295 K, in µΩ cm", "methods_and_checks": ["Plane-wave PAW DFT, on perfect crystals, each at its functional's own 0 K lattice. The linearised Boltzmann equation was solved with harmonic phonons and their couplings from density-functional perturbation theory. It leaves out thermal expansion, anharmonicity, defects, and scattering by other electrons or by spins. A mean resistivity is that of the mean conductivity. A mean free path is the Fermi surface's ρλ over the resistivity, unless it's weighted by the current. This method missed its lab check. At room temperature the main method differed from the measured phonon-limited resistivities of 10 compounds by a factor of 1.6 on average (7 too low). Studies of one compound can differ by 70%. It differed from 16 less certain values, most of which include defects' resistance, by a factor of 1.9 on average (15 too low)."], "members": [{"member": "CaCu5 (space group P6/mmm)", "r²SCAN": 5.57, "PBEsol": 5.13, "RPBE": 5.72}, {"member": "SrCu5 (space group P6/mmm)", "r²SCAN": 10.2, "PBEsol": 10.4, "RPBE": 9.29, "r²SCAN with spin–orbit coupling": 10.3}, {"member": "YCu5 (space group P6/mmm)", "r²SCAN": 8.49, "PBEsol": 9.51, "RPBE": 9.61, "r²SCAN with spin–orbit coupling": 8.61}, {"member": "LaCu5 (space group P6/mmm)", "note": "In r²SCAN, PBEsol and r²SCAN with spin–orbit coupling the program warned that its phonons hadn't converged with their meshes.", "r²SCAN": 23.5, "PBEsol": 22.0, "RPBE": 23.4, "r²SCAN with spin–orbit coupling": 24.4}], "agreement": {"margin": 0.05, "all methods": {"on_each_member's_sign": {"agree": 4, "disagree": 0}, "on_each_pair's_order": {"agree": 5, "disagree": 1}}, "PBEsol against r²SCAN": {"on_each_member's_sign": {"agree": 4, "disagree": 0}, "on_each_pair's_order": {"agree": 6, "disagree": 0}, "mean_difference": -0.18, "mean_absolute_difference_as_percent_of_the_mean_size": 6.6, "mean_absolute_difference_in_changes_between_members_as_percent_of_their_mean_size": 14.8}, "RPBE against r²SCAN": {"on_each_member's_sign": {"agree": 4, "disagree": 0}, "on_each_pair's_order": {"agree": 5, "disagree": 1}, "mean_difference": 0.065, "mean_absolute_difference_as_percent_of_the_mean_size": 4.8, "mean_absolute_difference_in_changes_between_members_as_percent_of_their_mean_size": 11.4}, "r²SCAN with spin–orbit coupling against r²SCAN": {"on_each_member's_sign": {"agree": 3, "disagree": 0}, "on_each_pair's_order": {"agree": 3, "disagree": 0}, "mean_difference": 0.373, "mean_absolute_difference_as_percent_of_the_mean_size": 2.7, "mean_absolute_difference_in_changes_between_members_as_percent_of_their_mean_size": 5.3}}}, {"quantity": "the mean resistivity of a 10 nm square line with diffuse walls at 295 K, in µΩ cm", "methods_and_checks": ["Plane-wave PAW DFT, on perfect crystals, each at its functional's own 0 K lattice. Each film or square line is a flawless single crystal at 295 K, with the bulk's bands, and with walls that are assumed to scatter every electron diffusely. Grain boundaries, liners, surface states and confinement are left out, so the narrowest widths only show that model's limit. It's solved in the relaxation-time approximation, in which each state takes the transport time of the nearest patch of the Fermi surface in the bulk's full Boltzmann solution for scattering by phonons. A mean is over 192 evenly spread orientations, as for long grains in series. This model passed its lab check on elemental metals' films. With diffuse faces the main method differed from 16 measured rises in resistivity of thin single-crystal films, of 6 elemental metals and nearly all from one laboratory, by 39% on average (12 too low), where our limit for passing is 50%, and gave about half of the one magnet's. It differed from 12 less certain values by a factor of 1.5 on average. An earlier study of this model missed a stricter limit on more films. Lines are unchecked. No compound has a firm check."], "members": [{"member": "CaCu5 (space group P6/mmm)", "r²SCAN": 16.8, "PBEsol": 15.5, "RPBE": 17.7}, {"member": "SrCu5 (space group P6/mmm)", "r²SCAN": 24.1, "PBEsol": 22.8, "RPBE": 24.0, "r²SCAN with spin–orbit coupling": 24.2}, {"member": "YCu5 (space group P6/mmm)", "r²SCAN": 20.8, "PBEsol": 22.1, "RPBE": 22.7, "r²SCAN with spin–orbit coupling": 21.1}, {"member": "LaCu5 (space group P6/mmm)", "note": "In r²SCAN, PBEsol and r²SCAN with spin–orbit coupling the program warned that its phonons hadn't converged with their meshes.", "r²SCAN": 39.1, "PBEsol": 37.2, "RPBE": 40.5, "r²SCAN with spin–orbit coupling": 40.6}], "agreement": {"margin": 0.2, "all methods": {"on_each_member's_sign": {"agree": 4, "disagree": 0}, "on_each_pair's_order": {"agree": 6, "disagree": 0}}, "PBEsol against r²SCAN": {"on_each_member's_sign": {"agree": 4, "disagree": 0}, "on_each_pair's_order": {"agree": 6, "disagree": 0}, "mean_difference": -0.8, "mean_absolute_difference_as_percent_of_the_mean_size": 5.8, "mean_absolute_difference_in_changes_between_members_as_percent_of_their_mean_size": 13.7}, "RPBE against r²SCAN": {"on_each_member's_sign": {"agree": 4, "disagree": 0}, "on_each_pair's_order": {"agree": 6, "disagree": 0}, "mean_difference": 1.02, "mean_absolute_difference_as_percent_of_the_mean_size": 4.3, "mean_absolute_difference_in_changes_between_members_as_percent_of_their_mean_size": 9.3}, "r²SCAN with spin–orbit coupling against r²SCAN": {"on_each_member's_sign": {"agree": 3, "disagree": 0}, "on_each_pair's_order": {"agree": 3, "disagree": 0}, "mean_difference": 0.633, "mean_absolute_difference_as_percent_of_the_mean_size": 2.3, "mean_absolute_difference_in_changes_between_members_as_percent_of_their_mean_size": 7.7}}}]}